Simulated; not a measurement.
{"formula": "Ta3Mn8Si", "space_group": "P3m1", "property": "orbital make-up of the electronic states", "method": {"name": "r²SCAN, with Löwdin's projections of the states", "program": "our DFT code", "known_error": "In our tests on 61 crystals, our DFT code and VASP agreed within 0.05 eV on a centre and 1 point on a share nine times in ten, but another choice of orbitals often changes a share by 10 to 60% of itself, and typically moves a centre by 0.1 eV, or by 0.3 for an early metal's d and 0.7 for a metal's p."}, "notes": ["Our DFT code projects the states on free atoms' orbitals, made orthogonal by Löwdin's method, and our own script averages over energy, so counts and shares are approximate.", "A shell's centre is the mean energy of the middle 80% of its filled states, over all its element's atoms, and its marks are the means around their 10% and 90% points. Its count includes its share of the bonds, so a formally empty shell has one too.", "Energies are from the Fermi level, and states are counted down to −12 eV, or −17 for Ta 5d and Si 3p. A shell may have gaps between its marks, so its centre is a mean and needn't be a level. Weight in a distant band can pull a mark far out, and the centre too.", "Densities of states are of both spins, and are converged to about 5%, except beside narrow peaks and in dips. Those at the Fermi level are averaged over about 0.1 eV, so beside a steep edge they take in its tail.", "The rest of the states lies in shells that aren't named, such as most elements' outer s, or in no orbital, as between the atoms. Most metals' empty p shells aren't projected on, so their neighbours' counts and shares take in part of that weight.", "These states are calculated without spin–orbit coupling, which would split Ta 5d.", "The remaining notes are on the crystal's structure and ground state.", "A non-collinear magnetic order, of which none was calculated, may be lower.", "r²SCAN can give a metal moments that are too large, or that the real one lacks, and can choose the wrong order."], "caution": "The crystal's structure or ground state is in some doubt; see the notes after the results.", "structure": {"cell": {"a": 4.881, "c": 7.84}, "sites": [["Ta", "1a", 0, 0, 0], ["Ta", "1a", 0, 0, 0.3712], ["Ta", "1b", "1/3", "2/3", 0.515], ["Mn", "1c", "2/3", "1/3", 0.428], ["Mn", "1c", "2/3", "1/3", 0.932], ["Mn", "3d", 0.4942, 0.5058, 0.18], ["Mn", "3d", 0.8373, 0.1627, 0.686], ["Si", "1b", "1/3", "2/3", 0.8709]], "relaxed_in": "r²SCAN", "starting_structure": "a calculated one from the Alexandria database"}, "values": {"filled_shells": {"Ta 5d": {"electrons_per_atom": 4.1, "centre_eV": -2.49, "lower_mark_eV": -4.9, "upper_mark_eV": -0.6}, "Mn 3d": {"electrons_per_atom": 5.8, "centre_eV": -2.63, "lower_mark_eV": -4.4, "upper_mark_eV": -0.8}, "Si 3p": {"electrons_per_atom": 3.1, "centre_eV": -4.34, "lower_mark_eV": -6.5, "upper_mark_eV": -1.5}}, "states_at_the_fermi_level_per_eV_per_atom": 0.71, "mean_states_per_eV_per_atom_in_ranges_from_the_fermi_level": {"−1.5 to 0 eV": 0.91, "−0.3 to 0 eV": 0.63, "0 to 0.3 eV": 0.76, "0 to 1.5 eV": 0.99}, "shares_at_the_fermi_level_percent": {"Mn 3d": 62, "Ta 5d": 25, "Si 3p": 2, "the rest": 11}, "states_at_the_fermi_level_per_eV_per_atom_of_its_element": {"Ta 5d": 0.72, "Mn 3d": 0.66, "Si 3p": 0.15}}, "ground_state": {"method": "r²SCAN", "program": "our DFT code", "energy_above_hull_meV_per_atom": 145, "magnetic_order": "antiferromagnetic"}, "notes_on_the_results": {"notes": ["Within 1.5 eV of the Fermi level the density of states, per eV and atom and averaged over about 0.1 eV, is highest (1.28) at +1.15 eV. Within 1.5 eV of the Fermi level it is lowest (0.59) at −0.15 eV.", "The remaining notes are on the crystal's structure and ground state.", "In its magnetic order, a distortion strains the crystal by up to 1.1% and shifts atoms by up to 0.08 Å, which is averaged out in the structure that is given."]}, "run_times": {"this_property": ["Our DFT code, r²SCAN single point with density of states (24 atoms, 320 k-points, 1,764-point k-mesh for the density of states, spin-polarised): 20 min on 16 vCPUs (Intel Xeon)."]}}